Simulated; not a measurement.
{"formula": "Li5TcO5", "space_group": "C2/m", "property": "relaxed structure and formation energy", "method": {"name": "r²SCAN", "program": "dft", "known_error": "On oxides and halides in our tests, it missed measured formation enthalpies by 0.07 eV per atom and volumes by 1% on average. Its competing phases and elements may have used any of our builds. Put on one zero, their energies agreed within 0.13 meV per atom in nine of ten, but about one magnetic run in fifty ended in another state."}, "notes": ["A learned potential took the relaxation's first steps, and DFT finished it. No distortion of lower symmetry was looked for, except any that an order of spins or orbitals brings, so the crystal may be unstable against one.", "The hull is built from a list of measured and predicted phases of these elements, in the same method. Most of those were relaxed by a learned potential and then loosely by DFT, which in a few left the potential's cell as it was.", "In our tests the cohesive energies of 22 transition metals missed by 0.4 eV per atom on average, and a compound carries its elements' errors in proportion.", "The density takes Tc's mass number as 98.", "A label such as Li1 counts that element's sites, in the structure's order.", "The formation energy is relative to bcc Li, hcp Tc and O₂ molecules.", "Our list of phases has no other structure of this formula, so none was compared.", "Technetium has no stable isotope, so this crystal is radioactive.", "Its gap is called direct or indirect in the zone of the magnetic cell, which is twice as large as the crystal's primitive cell and folds its bands.", "r²SCAN can choose the wrong magnetic order, or give one to a crystal that really has none."], "caution": "Some of these results are doubtful; see the notes after them.", "structure": {"cell": {"a": 9.515, "b": 3.958, "c": 5.7, "beta": 108.63}, "sites": [["Li", "2a", 0, 0, 0], ["Li", "4i", 0.2944, 0, 0.1618], ["Li", "4i", 0.3129, 0, 0.6367], ["Tc", "2c", 0, 0, 0.5], ["O", "2d", 0, 0.5, 0.5], ["O", "4i", 0.1465, 0, 0.3269], ["O", "4i", 0.1557, 0, 0.8178]], "relaxed_in": "r²SCAN", "before_relaxation": {"source": "a calculated one from the Alexandria database", "space_group": "C2/m", "cell": {"a": 9.87, "b": 3.876, "c": 5.866, "beta": 108.35}, "sites": [["Li", "2a", 0, 0, 0], ["Li", "4i", 0.2866, 0, 0.1536], ["Li", "4i", 0.3042, 0, 0.6392], ["Tc", "2c", 0, 0, 0.5], ["O", "2d", 0, 0.5, 0.5], ["O", "4i", 0.1451, 0, 0.3252], ["O", "4i", 0.1536, 0, 0.8176]]}}, "values": {"formation_energy_eV_per_atom": -1.995, "energy_above_hull_meV_per_atom": 13, "cohesive_energy_eV_per_atom": 4.57, "band_gap_eV": 0.26, "gap_is_direct": true, "least_direct_gap_eV": 0.26, "density_g_per_cm3": 3.47, "volume_Å3_per_atom": 9.25, "magnetic_order": "antiferromagnetic", "kind_of_order_is_decided_in_this_method": true, "net_moment_μB_per_formula_unit": 0.0, "dimensions_of_bonding": 3, "is_polar": false, "nearest_neighbours_Å": {"Li–O": 1.93, "Tc–O": 1.94}, "neighbours": {"Li1": "4 O (2 at 1.94 and 2 at 2.06 Å) [LiO₄ square, angles 86 to 94°]", "Li2 and Li3": "5 O at 1.93 to 2.27 Å [LiO₅ square pyramid]", "Tc": "6 O (2 at 1.94, 2 at 1.95 and 2 at 1.98 Å) [TcO₆ octahedron]", "O1": "2 Tc at 1.98 Å and 4 Li (2 at 2.16 and 2 at 2.27 Å)", "O2": "5 Li at 1.93 to 2.01 Å and 1 Tc at 1.95 Å", "O3": "1 Tc at 1.94 Å and 5 Li at 1.98 to 2.07 Å"}, "shortest_distances_of_other_pairs_Å": {"Li–Li": 2.57, "Li–Tc": 2.83, "Tc–Tc": 3.96}, "lowest_mixture_of_other_formulas": [{"formula": "Li3TcO4", "space_group": "Pmmn", "share_of_atoms": 0.727, "formation_energy_eV_per_atom": -2.018, "structure_is_from": "OQMD"}, {"formula": "Li2O", "space_group": "Fm-3m", "share_of_atoms": 0.273, "formation_energy_eV_per_atom": -1.982, "structure_is_from": "the Materials Project"}], "energy_above_that_mixture_meV_per_atom": 13}, "notes_on_the_results": {"notes": ["Through its 4 O, Li1 shares edges with 2 Li and 2 Tc, and corners with 12 Li (Li–O–Li 99 to 180°). Through its 5 O, Li2 shares edges with 6 Li and 2 Tc, and corners with 7 Li (Li–O–Li 98 to 180°) and 2 Tc. Through its 5 O, Li3 shares edges with 5 Li and 3 Tc, and corners with 9 Li (Li–O–Li 98 to 180°). Through its 6 O, Tc shares edges with 12 Li, and corners with 4 Li and 2 Tc (Tc–O–Tc 180°).", "The relaxed crystal is itself among the listed phases, one from Alexandria.", "Against the structure on which the magnetic orders were first compared, the lowest one's relaxation strains the crystal by up to 2.2% and shifts atoms by up to 0.07 Å.", "Without a U, the gap in r²SCAN of a compound with moments on an open d shell can be several times too narrow."]}, "run_times": {"relaxation_and_ground_state": ["The learned potential PET-MAD, first guess at the structure, which DFT may not use (11 atoms): 12 s on 4 vCPUs (Intel Xeon).", "r²SCAN single point, 2 runs (11 atoms): 6 s (100 k-points, spin-polarised) and 15 s (288 k-points, light settings) on 4 vCPUs.", "r²SCAN single point, 10 runs (spin-polarised): from 3 s (11 atoms, 288 k-points, light settings) to 15 s (22 atoms, 144 k-points, light settings) on 16 vCPUs, summing to 85 s.", "r²SCAN relaxation, 3 runs (spin-polarised): from 9 s (11 atoms, 392 k-points, 7 steps) to 26 s (11 atoms, 972 k-points, 5 steps) on 16 vCPUs (AMD EPYC), summing to 50 s.", "r²SCAN single point with band energies, 3 runs (22 atoms, 210 k-points, spin-polarised): from 10 s (bands at 31 k-points) to 33 s (bands at 45 k-points) on 16 vCPUs, summing to 75 s.", "Together these used 58 vCPU-minutes."]}}